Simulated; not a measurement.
{"formula": "Ba2MnTe3", "space_group": "Pnma", "property": "electric field gradients and quadrupole couplings", "method": {"name": "r²SCAN+rVV10", "program": "dft", "known_error": "In our tests on 74 crystals, none a known magnet or with a U, 83 quadrupole couplings lay typically 10% from the measured ones, but small ones can be far off, and in four salts with nearly degenerate d orbitals Fe's Mössbauer splittings were mostly 1.6 to 3 times too large."}, "notes": ["The gradients are for atoms at rest. Vzz is the tensor's principal value of largest size. A coupling is the size of eQVzz/h, for the isotope's tabulated quadrupole moment Q (Stone, IAEA, INDC(NDS)-0833, 2021). A site's number counts its element's sites in the structure's order.", "Spin–orbit coupling is left out, which can move the gradients at and beside Te. In our tests it moved some heavy elements' by next to nothing, and Bi's in Bi₂Se₃ by over half.", "The gradients are those of the magnetic state, whose order, uneven filling of the orbitals or slight distortion can give a site a gradient or an asymmetry that the structure's symmetry forbids. Where it makes a site's atoms differ, the largest is given. An NQR line leaves out the hyperfine field of that order, which would split it.", "The remaining notes are on the crystal's structure and ground state.", "Without a U, the gap in r²SCAN+rVV10 of a compound with moments on an open d shell can be several times too narrow.", "With spin–orbit coupling a gap in r²SCAN+rVV10 is usually too narrow, so it needn't be nearer the real one than the gap without.", "r²SCAN+rVV10 can choose the wrong magnetic order, or give one to a crystal that really has none."], "caution": "Some of these results are doubtful; see the notes after them.", "structure": {"cell": {"a": 9.706, "b": 4.737, "c": 18.956}, "sites": [["Ba", "4c", 0.0805, 0.25, 0.2121], ["Ba", "4c", 0.2481, 0.25, 0.9583], ["Mn", "4c", 0.1309, 0.25, 0.6354], ["Te", "4c", -0.0001, 0.25, 0.3993], ["Te", "4c", 0.186, 0.25, 0.7757], ["Te", "4c", 0.3802, 0.25, 0.5714]], "relaxed_in": "r²SCAN+rVV10", "starting_structure": "a measured one from the Crystallography Open Database"}, "values": {"sites": {"Ba1": {"Vzz_1e21_V_per_m2": -3.89, "asymmetry": 0.19, "isotope": "137Ba", "quadrupole_coupling_size_MHz": 22.2, "highest_NQR_line_MHz": 11.2}, "Ba2": {"Vzz_1e21_V_per_m2": -3.73, "asymmetry": 0.13, "isotope": "137Ba", "quadrupole_coupling_size_MHz": 21.3, "highest_NQR_line_MHz": 10.7}, "Mn": {"Vzz_1e21_V_per_m2": -1.1, "asymmetry": 0.36, "Vzz_axis": "at 31° to its shortest bond (to Te)", "isotope": "55Mn", "quadrupole_coupling_size_MHz": 8.77, "highest_NQR_line_MHz": 2.57}, "Te1": {"Vzz_1e21_V_per_m2": 13.3, "asymmetry": 0.8}, "Te2": {"Vzz_1e21_V_per_m2": 9.03, "asymmetry": 0.26}, "Te3": {"Vzz_1e21_V_per_m2": 8.62, "asymmetry": 0.19}}}, "ground_state": {"method": "r²SCAN+rVV10", "program": "dft", "energy_above_hull_meV_per_atom": 0, "magnetic_order": "antiferromagnetic"}, "notes_on_the_results": {"notes": ["By Löwdin's projections, Mn's d orbitals hold 5.40 electrons, and dxy + dx²−y² − (dxz + dyz)/2 − dz² is −0.02, with z along the axis of Vzz. These counts move charge from anions to cations, so they compare only between sites with like neighbours, and to about 0.03 electron. A positive imbalance makes Vzz more positive, but uneven p orbitals, which aren't counted, often outweigh it.", "Where the asymmetry is near 1, Vzz's sign and axis say little.", "The remaining notes are on the crystal's structure and ground state.", "The ground state's band edges weren't searched for again with spin–orbit coupling, so its gap with that may be too wide."]}, "run_times": {"this_property": ["r²SCAN+rVV10 single point with electric field gradients (48 atoms, 24 k-points, spin-polarised): 2.6 min on 16 vCPUs (AMD EPYC).", "r²SCAN+rVV10 single point (48 atoms, 24 k-points, spin-polarised): 3.3 min on 16 vCPUs (AMD EPYC).", "Together these used 95 vCPU-minutes."]}}